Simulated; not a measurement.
{"formula": "AgZn2MnSe4", "space_group": "I-42m", "property": "phonon spectrum", "method": {"name": "harmonic phonons by finite displacements in r²SCAN", "program": "The DFT code for the forces and phonopy 4.13 for the dynamical matrices, with our own scripts for the force constants, their interpolation and the sums", "known_error": "In our tests on crystals that r²SCAN makes magnetic metals, the highest optical frequency at Γ, without any longitudinal shift, was typically 4% from the measured one and at worst 19% (12 crystals), but it gave a stable ferromagnet (hcp Co) a large imaginary mode in two programs. Those tests had phonopy's usual interpolation, and not this one, which hasn't been tested against measurement. It's least sure for the softest sound waves, which it can make too stiff or too soft, and so for the displacements, above all in layers, chains or molecules."}, "notes": ["The force constants are from frozen waves at 4 distinct wavevectors, on a superlattice that is at least 11 Å across.", "The electrons are smeared by 0.15 eV, which weakens any anomaly that comes from the Fermi surface.", "The sums over the modes are given whether or not the crystal survives to each temperature, and leave out anharmonicity, thermal expansion, the electrons' part and the spins' part.", "The k-points can move a metal's low modes far: in our tests a denser mesh raised one by half in one metal, and made a large imaginary one real in another.", "An instability that the Fermi surface causes between the calculated wavevectors could be missed, as could a weak one to a uniform strain.", "The Debye temperature is that of a Debye spectrum with the same mean frequency, and can lie far from the usual one, which rests on the sound waves.", "Wavevectors q are in the reciprocal axes of the conventional cell.", "The remaining notes are on the crystal's structure and ground state.", "Without a U, r²SCAN can turn an insulating sulfide or selenide with moments into a metal, as r²SCAN did GaV₄S₈ in our tests, though most such metals had no gap in HSE06 either.", "r²SCAN can give a metal moments that are too large, or that the real one lacks, and can choose the wrong order."], "caution": "The crystal's structure or ground state is in some doubt; see the notes after the results.", "values": {"has_imaginary_modes": false, "highest_frequency_cm-1": 257, "optical_frequencies_at_gamma_cm-1": [50, 50, 69, 74, 78, 78, 144, 144, 155, 162, 177, 184, 191, 191, 194, 201, 201, 206, 228, 228, 244], "frequencies_at_zone_boundary_cm-1": {"q = (1/2, 0, 1/2)": [35, 38, 46, 57, 67, 71, 76, 78, 105, 114, 139, 143, 150, 165, 168, 190, 191, 202, 203, 205, 206, 229, 231, 242], "q = (0, 0, 1)": [36, 36, 49, 49, 58, 66, 66, 68, 102, 111, 146, 146, 168, 172, 175, 192, 192, 199, 199, 199, 207, 227, 227, 257], "q = (1/2, 1/2, 0)": [36, 40, 43, 46, 46, 52, 66, 81, 123, 126, 130, 146, 165, 171, 174, 189, 192, 197, 199, 204, 209, 227, 230, 248]}, "dispersion_cm-1": {"(ζ, 0, 0)": {"ζ = 0": [0, 0, 0, 50, 50, 69, 74, 78, 78, 144, 144, 155, 162, 177, 184, 191, 191, 194, 201, 201, 206, 228, 228, 244], "ζ = 1/4*": [23, 29, 44, 54, 54, 67, 71, 79, 82, 138, 140, 152, 156, 172, 175, 191, 192, 196, 202, 204, 207, 229, 230, 241], "ζ = 1/2*": [36, 37, 47, 59, 66, 71, 76, 79, 99, 124, 130, 147, 151, 165, 168, 190, 191, 200, 204, 205, 206, 230, 231, 242], "ζ = 3/4*": [38, 38, 48, 56, 61, 64, 66, 75, 113, 113, 136, 146, 160, 167, 170, 191, 195, 200, 200, 202, 206, 227, 229, 251], "ζ = 1": [36, 36, 49, 49, 58, 66, 66, 68, 102, 111, 146, 146, 168, 172, 175, 192, 192, 199, 199, 199, 207, 227, 227, 257]}, "(ζ, ζ, 0)": {"ζ = 0": [0, 0, 0, 50, 50, 69, 74, 78, 78, 144, 144, 155, 162, 177, 184, 191, 191, 194, 201, 201, 206, 228, 228, 244], "ζ = 1/8*": [9, 20, 38, 48, 54, 66, 72, 79, 80, 140, 144, 153, 159, 174, 179, 191, 193, 194, 201, 203, 206, 228, 230, 243], "ζ = 1/4*": [21, 37, 44, 49, 61, 68, 76, 77, 85, 131, 142, 148, 158, 172, 172, 190, 193, 197, 201, 205, 206, 228, 231, 242], "ζ = 3/8*": [34, 40, 42, 48, 56, 60, 64, 82, 106, 129, 137, 145, 164, 169, 173, 189, 193, 198, 200, 203, 208, 228, 230, 246], "ζ = 1/2": [36, 40, 43, 46, 46, 52, 66, 81, 123, 126, 130, 146, 165, 171, 174, 189, 192, 197, 199, 204, 209, 227, 230, 248]}, "(0, 0, ζ)": {"ζ = 0": [0, 0, 0, 50, 50, 69, 74, 78, 78, 144, 144, 155, 162, 177, 184, 191, 191, 194, 201, 201, 206, 228, 228, 244], "ζ = 1/4*": [13, 13, 27, 49, 49, 69, 72, 76, 76, 145, 145, 155, 158, 176, 182, 191, 191, 195, 200, 200, 206, 228, 228, 246], "ζ = 1/2*": [25, 25, 48, 48, 52, 69, 70, 72, 72, 145, 145, 146, 160, 176, 178, 191, 191, 197, 200, 200, 207, 227, 227, 251], "ζ = 3/4*": [33, 33, 48, 48, 59, 68, 68, 68, 83, 128, 146, 146, 164, 175, 175, 192, 192, 199, 199, 199, 207, 227, 227, 255], "ζ = 1": [36, 36, 49, 49, 58, 66, 66, 68, 102, 111, 146, 146, 168, 172, 175, 192, 192, 199, 199, 199, 207, 227, 227, 257]}}, "density_of_states": {"bin_width_cm-1": 20, "percent_of_modes": [0, 8, 11, 14, 2, 2, 7, 7, 10, 13, 12, 8, 4]}, "mean_frequency_cm-1": 139, "mean_frequency_by_element_cm-1": {"Ag": 83, "Zn": 138, "Mn": 174, "Se": 145}, "debye_temperature_of_the_mean_frequency_K": 267, "widest_gap_cm-1": 18, "branch_groups": [{"branches": 21, "range_cm-1": [0, 209], "kinetic_energy_percent": {"Se": 51, "Zn": 29, "Ag": 14}}, {"branches": 2, "range_cm-1": [227, 231], "kinetic_energy_percent": {"Mn": 54, "Se": 46}}, {"branches": 1, "range_cm-1": [240, 257], "kinetic_energy_percent": {"Mn": 64, "Se": 36}}], "zero_point_energy_meV_per_atom": 25.9, "vibrational_free_energy_meV_per_atom": {"50 K": 25, "100 K": 19, "200 K": -6, "298 K": -42, "600 K": -196, "1000 K": -459}, "vibrational_entropy_J_per_K_mol_atoms": {"50 K": 6.7, "100 K": 16.2, "200 K": 30.4, "298 K": 39.7, "600 K": 56.7, "1000 K": 69.3}, "isochoric_heat_capacity_J_per_K_mol_atoms": {"50 K": 9.7, "100 K": 17.6, "200 K": 22.6, "298 K": 23.8, "600 K": 24.7, "1000 K": 24.8}, "isochoric_specific_heat_at_298_K_J_per_g_K": 0.313, "mean_on_site_force_constant_N_per_m": {"Ag": 60, "Zn": 89, "Mn": 117, "Se": 117}, "rms_displacement_along_one_axis_at_298_K_Å": {"Ag": 0.165, "Zn": 0.137, "Mn": 0.13, "Se": 0.126}, "rms_displacement_along_one_axis_at_0_K_Å": {"Ag": 0.052, "Zn": 0.051, "Mn": 0.051, "Se": 0.046}, "rms_displacement_by_axis_at_298_K_Å": {"Ag": {"c": 0.138, "perpendicular to c": 0.177}, "Zn": {"c": 0.134, "perpendicular to c": 0.139}, "Mn": {"c": 0.109, "perpendicular to c": 0.139}, "Se": {"c": 0.122, "perpendicular to c": 0.129}}}, "structure": {"cell": {"a": 5.656, "c": 11.928}, "sites": [["Ag", "2a", 0, 0, 0], ["Zn", "4d", 0, 0.5, 0.25], ["Mn", "2b", 0, 0, 0.5], ["Se", "8i", 0.2391, 0.2391, 0.3685]], "relaxed_in": "r²SCAN", "starting_structure": "a calculated one from the Alexandria database"}, "ground_state": {"method": "r²SCAN", "program": "dft", "energy_above_hull_meV_per_atom": 58, "magnetic_order": "ferromagnetic"}, "notes_on_the_results": {"notes": ["For the interpolation, each force constant is shared among its pair's periodic images, with weights that fall as the seventh power of their distance, and the shares are then adjusted to meet Born and Huang's conditions of rotational invariance and zero stress. That leaves the modes at the superlattice's own wavevectors as they were calculated.", "The zone's boundary is listed only where a wave doubles the cell. The softest mode there has 39% of its kinetic energy on Ag, 38% on Se and 15% on Zn. Ag moves furthest.", "The forces are those of its calculated ferromagnetic order at 0 K.", "The dispersion's lines are in the reciprocal axes of the conventional cell, and run from Γ up to the wave that doubles the primitive cell. A point with * is interpolated, which is least sure for the lowest branches, and can make a real mode imaginary, or an imaginary one real.", "The remaining notes are on the crystal's structure and ground state.", "The Mn ions lie on a symmetry axis and, by a rough count from the net moment, may have their d level partly filled. Uniform strains that split it led to no clearly lower state, but no run started from a Jahn–Teller distortion that alternates from ion to ion. So r²SCAN could have missed a gap that needs such a distortion, or an order of the orbitals or charges."]}, "run_times": {"this_property": ["r²SCAN single point, 35 runs (spin-polarised): from 23 s (8 atoms, 600 k-points) to 5.4 min (16 atoms, 300 k-points) on 16 vCPUs, summing to 63 min.", "phonopy, phonon spectrum and thermal properties from given force constants (8 atoms): 1 s on 4 vCPUs (AMD EPYC).", "phonopy, phonon spectrum and thermal properties from given force constants (8 atoms): 1 s on 1 vCPU (Intel Xeon).", "phonopy, phonon density of states from given force constants (8 atoms): 1 s on 1 vCPU (Intel Xeon).", "phonopy, phonon dispersion from given force constants (8 atoms): 1 s on 1 vCPU (Intel Xeon).", "Together these used 17 vCPU-hours."]}}